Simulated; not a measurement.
{"capacitor": "A film of polar (Pca2₁) Hf₀.₅Zr₀.₅O₂ (001), 8 cation planes thick, at the polar bulk's lattice, between Ta-ended TaN(111) electrodes, with 1/2 F added for each outermost cation at the top face", "model": "It's a periodic stack at 0 K, which starts as one domain with abrupt, coherent interfaces, though the search may move their outermost anions. One slab of the electrode joins the film's top to the next image's bottom, which shorts the capacitor. The cell's area is 79.2 Å², each plane has 6 of the film's cations, and the electrodes are strained onto it. The alloy is one ordered arrangement, with the same composition in every layer, so its gap can differ from a random alloy's. Unless a change is named, the film starts stoichiometric, with each face ending in half of a plane of O, one for each outermost cation. Polarisation is counted from the cubic fluorite's, with every O kept between its two planes of cations.", "method": "Plane-wave PAW DFT in VASP 6.6.1 at 520 eV, with 2 irreducible k-points, Gaussian smearing of 0.15 eV and no spin. For each face the learned potential PET-MAD proposed structures, from a basin-hopping search of the registry and the outermost atoms' places, at one orientation of the electrode. Where it found several low ones, they were ranked by three DFT steps each, in a film of 6 cation planes whose middle was held as in the bulk. The whole stack's atoms and its third cell vector were then relaxed in r²SCAN+rVV10, with PET-MAD proposing the steps. Every other method is a single point on that structure. A barrier is the distance from the Fermi level to the film's band edge, extrapolated to its outermost cations along the straight line of the electrostatic potential at its middle's atoms, whose slope is the field. In a polar (001) fluorite that line is fitted with a tail from each face, which falls to 31% a plane, so its field is the one that the middle would have without the faces' distortions. r²SCAN+rVV10's edges are those of a crystal that repeats the film's middle, on a Γ-centred mesh and without spin–orbit coupling. Each other method's edges are those, moved by its difference from r²SCAN+rVV10 in the bulk. r²SCAN+rVV10, PBEsol, LDA and RPBE, whose gaps are too small, are each self-consistent in the whole stack, as is TASK, whose gap is wider. The values with HSE06's edges keep r²SCAN+rVV10's potential and Fermi level in the stack. The polarisation is the Berry phase of the crystal that repeats the middle, and the displacement field adds the electrons' response to the film's field, by PBEsol's optical permittivity. A layer's offset is null where it lacks a fifth or more of the bulk's anions. A contact is a pair within 1.2 times the sum of its covalent radii, and isn't a bond where anions lie between two metals.", "known_errors": "These ideal interfaces miss our marks against measured ones, which are rough, oxidised and full of defects. Our 52 barriers with HSE06's edges are a mean of 0.6 eV (28%) off, counting three that we couldn't calculate as wholly wrong, and their changes between electrodes 0.47 eV (94%), with 71% of signs right. In GaN the Fermi level always came out too near the valence band, by up to 1.2 eV. In our own tests, HSE06 in the whole stack differed from its edges alone by a mean of 0.15 eV, and by up to 0.7 (25%). An electrode twice as thick moved two stacks' barriers by up to 0.07 eV (3%), and Quantum ESPRESSO matched VASP's PBEsol barriers to a mean of 0.01 eV (under 1%). The barriers' changes on switching also miss our mark. Eight are a mean of 0.7 eV (130%) from measured ones, which is worse than guessing no change. SrRuO₃'s screening length on BaTiO₃ is 2.1 and 3.4 times two measured ones. An electrode twice as thick moved two stacks' changes by 0.05 eV (14 and 10%). The four built-in voltages that we checked against measurements were a mean of 1.3 V (about 190%) off, and two had the wrong sign. These energies have no measured values to be checked against. Faces of nearly the same energy can have very different barriers, and the search can miss a lower one. Between HfO₂, Hf₀.₅Zr₀.₅O₂ and ZrO₂ on one electrode, beyond the usual shift between those films, 30% of the barriers differed by over 0.25 eV (14% of their mean), and the worst by 2.5 eV, which can reverse the change on switching. So such a difference may come from the face that was found, and not from the film or electrode.", "numerical_checks": {"polarised_upwards": "The relaxation took 11 DFT points, and left a largest force of 0.045 eV/Å. With the faces' tails fitted, r²SCAN+rVV10's voltage across the film, as the top's barrier less the bottom's, is -0.22 V, where a plain line gives -0.32. A single point with spin ended with moments of up to 0.14 µB, on Zr, and an energy 0.034 eV a cell lower. A finer k-mesh moves PBEsol's barriers by up to 0.010 eV (0.2% of its gap), and the voltage across the film from -0.110 to -0.108 V (by 2%). Spin moves r²SCAN+rVV10's barriers by up to 0.026 eV (0.6% of its gap), and the voltage across the film from -0.225 to -0.199 V (by 12%).", "polarised_downwards": "The relaxation took 12 DFT points, and left a largest force of 0.026 eV/Å. With the faces' tails fitted, r²SCAN+rVV10's voltage across the film, as the top's barrier less the bottom's, is -0.44 V, where a plain line gives -0.29. A single point with spin ended with no moment over 0.05 µB. A finer k-mesh moves PBEsol's barriers by up to 0.007 eV (0.2% of its gap), and the voltage across the film from -0.416 to -0.412 V (by 1%)."}, "doubts": ["Some of these results are doubtful; see the notes after them."], "the_film's_bulk": {"lattice": "stress-free", "atoms_in_its_cell": 12, "that_cell's_r²SCAN+rVV10_edges_A": [5.245, 5.035, 5.057], "angles_deg": [90.0, 90.0, 90.0], "gaps_eV": {"r²SCAN+rVV10": 4.59, "PBEsol": 4.03, "LDA": 3.97, "RPBE": 4.14, "TASK": 5.33, "HSE06": 5.75}, "the_polar_phase's_r²SCAN+rVV10_polarisation_across_the_film_uC_per_cm2": 54.7, "its_PBEsol_optical_permittivity": 5.22}, "the_electrodes": {"crystal": "rock-salt TaN", "face": "Ta-ended TaN(111)", "r²SCAN+rVV10_bulk_a_b_c_A": [4.387, 4.387, 4.387], "principal_strains_to_fit_the_film_percent": [-2.4, -2.6], "atomic_planes": 7, "atoms_in_its_first_plane": {"Ta": 10}}, "on_switching": {"about": "Each polarity has its own lowest interfaces, so these include any change in their bonding or registry, which a real electrode may not follow. The effective screening length is ε₀ times the barrier's change over the displacement field's, and is negative where that bonding outweighs the imperfect screening.", "the_bottom_electrode": {"electron_barrier_with_the_polarisation_pointing_away_less_towards_it_eV": {"r²SCAN+rVV10": -0.78, "PBEsol": -0.72, "LDA": -0.72, "RPBE": -0.74, "TASK": -0.86, "the_methods_agree_in_sign": "yes", "PBEsol_on_a_finer_k-mesh": -0.73, "r²SCAN+rVV10_with_spin": -0.8}, "r²SCAN+rVV10_effective_screening_length_A": -0.062}, "the_top_electrode": {"electron_barrier_with_the_polarisation_pointing_away_less_towards_it_eV": {"r²SCAN+rVV10": 0.57, "PBEsol": 0.41, "LDA": 0.41, "RPBE": 0.45, "TASK": 0.72, "the_methods_agree_in_sign": "yes", "PBEsol_on_a_finer_k-mesh": 0.42, "r²SCAN+rVV10_with_spin": 0.57}, "r²SCAN+rVV10_effective_screening_length_A": 0.045}, "built-in_voltage_as_the_top's_electron_barrier_less_the_bottom's_interpolated_to_no_displacement_field_V": {"r²SCAN+rVV10": -0.32, "PBEsol": -0.25, "LDA": -0.24, "RPBE": -0.28, "TASK": -0.42, "the_methods_agree_in_sign": "yes"}, "mean_of_the_two_electron_barriers_upwards_less_downwards_eV": {"r²SCAN+rVV10": -0.67, "PBEsol": -0.56, "LDA": -0.56, "RPBE": -0.59, "TASK": -0.79, "the_methods_agree_in_sign": "yes"}, "energy_polarised_upwards_less_downwards_J_per_m2": {"r²SCAN+rVV10": -0.05, "PBEsol": -0.07, "LDA": -0.09, "RPBE": -0.06, "the_methods_agree_in_sign": "yes", "PBEsol_on_a_finer_k-mesh": -0.07, "r²SCAN+rVV10_with_spin": -0.06}, "r²SCAN+rVV10_voltage_on_the_top_electrode_that_would_make_both_equally_stable_to_first_order_V": 0.05}, "what_the_change_does": {"about": "These are against the same capacitor with no change. The changed face was searched afresh, so they include any change in its reconstruction or registry, which can outweigh a small change's own effect. The F comes from F₂ at 0 K, with no zero-point energy or correction of the molecule's binding.", "without_the_change": "It stays polar, with 112% of the bulk's polarisation across its middle.", "polarised_upwards": {"outcome": "It stays polar, with 95% of the bulk's polarisation across its middle.", "shift_of_the_top's_electron_barrier_eV": {"r²SCAN+rVV10": -1.06, "PBEsol": -0.87, "LDA": -0.87, "RPBE": -0.93, "TASK": -1.28, "the_methods_agree_in_sign": "yes"}, "energy_of_the_change_eV_for_each_atom_added": {"r²SCAN+rVV10": -4.38, "PBEsol": -3.94, "LDA": -4.39, "RPBE": -3.51, "the_methods_agree_in_sign": "yes", "PBEsol_on_a_finer_k-mesh": -3.94, "r²SCAN+rVV10_with_spin": -4.39}}, "polarised_downwards": {"outcome": "It stays polar, with 107% of the bulk's polarisation across its middle.", "shift_of_the_top's_electron_barrier_eV": {"r²SCAN+rVV10": 0.34, "PBEsol": 0.29, "LDA": 0.3, "RPBE": 0.3, "TASK": 0.38, "the_methods_agree_in_sign": "yes"}, "energy_of_the_change_eV_for_each_atom_added": {"r²SCAN+rVV10": -4.3, "PBEsol": -3.82, "LDA": -4.24, "RPBE": -3.42, "the_methods_agree_in_sign": "yes", "PBEsol_on_a_finer_k-mesh": -3.83, "r²SCAN+rVV10_with_spin": -4.29}}}, "polarised_upwards": {"outcome": "It stays polar, with 95% of the bulk's polarisation across its middle.", "between_the_outermost_cation_planes_A": 17.63, "barriers_at_the_bottom_and_top_eV": {"HSE06's edges on r²SCAN+rVV10's line-up": {"for_electrons": [1.44, 1.21], "for_holes": [4.34, 4.56]}, "r²SCAN+rVV10": {"for_electrons": [1.02, 0.79], "for_holes": [3.6, 3.83]}, "PBEsol": {"for_electrons": [0.82, 0.71], "for_holes": [3.23, 3.34]}, "LDA": {"for_electrons": [0.78, 0.69], "for_holes": [3.22, 3.31]}, "RPBE": {"for_electrons": [0.88, 0.73], "for_holes": [3.29, 3.43]}, "TASK": {"for_electrons": [1.29, 0.92], "for_holes": [4.07, 4.43]}, "PBEsol_on_a_finer_k-mesh": {"for_electrons": [0.81, 0.71], "for_holes": [3.24, 3.35]}, "r²SCAN+rVV10_with_spin": {"for_electrons": [0.99, 0.79], "for_holes": [3.63, 3.83]}}, "upward_field_in_the_film_MV_per_cm": {"r²SCAN+rVV10": -1.3, "PBEsol": -0.6, "LDA": -0.6, "RPBE": -0.8, "TASK": -2.1}, "r²SCAN+rVV10_in_the_middle": {"upward_polarisation_of_its_structure_at_no_field_uC_per_cm2": 51.8, "upward_displacement_field_uC_per_cm2": 51.2, "strain_across_the_film_percent": 0.0}, "r²SCAN+rVV10_cation_planes_from_the_bottom": {"height_A": [0.0, 2.49, 5.02, 7.55, 10.08, 12.61, 15.14, 17.63], "cations'_offset_above_their_layer's_anions_A": [null, 0.26, 0.27, 0.28, 0.28, 0.28, 0.27, null], "that_offset_in_the_bulk_A": [0.29, 0.29, 0.29, 0.29, 0.29, 0.29, 0.29, 0.29], "states_at_the_Fermi_level_per_eV_and_cation": [0.31, 0.015, 0.0016, 0.0002, 0.00022, 0.0028, 0.029, 0.13], "cations'_mean_Bader_charge_e": [2.28, 2.66, 2.67, 2.67, 2.67, 2.67, 2.65, 2.27]}, "r²SCAN+rVV10_interfaces": {"bottom": {"outermost_cations_to_the_electrode's_first_plane_A": 2.8, "that_plane's_buckling_A": 0.12, "outermost_non-metals'_heights_beyond_those_cations_A": {"O": [1.45, 1.49, 1.49, 1.49, 1.51, 1.58]}, "contacts_from_the_film_to_the_electrode": [{"pair": "O–Ta", "per_nm2": 22.7, "shortest_and_mean_A": [2.12, 2.18]}, {"pair": "Zr–Ta", "per_nm2": 13.9, "shortest_and_mean_A": [2.92, 3.45]}, {"pair": "Hf–Ta", "per_nm2": 13.9, "shortest_and_mean_A": [2.94, 3.52]}], "Bader_charge_of_the_electrode's_nearer_half_e_per_nm2": 4.95, "outermost_non-metals'_mean_Bader_charges_e": {"O": -1.35}, "search": "PET-MAD relaxed 192 structures, and DFT tried 3. In J/m² over the chosen one they had 0.03, 0.00, 0.03 in r²SCAN+rVV10, roughly, and -0.04, 0.00, 0.06 on PET-MAD."}, "top": {"outermost_cations_to_the_electrode's_first_plane_A": 2.82, "that_plane's_buckling_A": 0.3, "outermost_non-metals'_heights_beyond_those_cations_A": {"F": [0.5, 0.52, 0.61], "O": [0.71, 0.95, 1.0, 1.01, 1.5, 1.55]}, "contacts_from_the_film_to_the_electrode": [{"pair": "O–Ta", "per_nm2": 11.4, "shortest_and_mean_A": [1.98, 2.08]}, {"pair": "F–Ta", "per_nm2": 3.8, "shortest_and_mean_A": [2.26, 2.32]}, {"pair": "Hf–Ta", "per_nm2": 13.9, "shortest_and_mean_A": [2.96, 3.49]}, {"pair": "Zr–Ta", "per_nm2": 12.6, "shortest_and_mean_A": [3.01, 3.39]}], "the_film_is_reconstructed_here": "Its atoms under the outermost cations lie up to 0.5 Å from the bulk's sites.", "Bader_charge_of_the_electrode's_nearer_half_e_per_nm2": 4.01, "outermost_non-metals'_mean_Bader_charges_e": {"F": -0.82, "O": -1.29}, "search": "PET-MAD relaxed 192 structures, and DFT tried 4. In J/m² over the chosen one they had 0.00, 0.10, 0.09, 0.10 in r²SCAN+rVV10, roughly, and 0.00, 0.08, 0.10, 0.11 on PET-MAD."}}, "r²SCAN+rVV10_structure": {"formula": "O96Hf24Zr24F3Ta40N30", "cell_A": [[5.245, 0.0, 0.0], [0.005, 15.105, 0.0], [1.494, -1.624, 31.329]], "only_these_atoms_are_printed": "those from 0.7 Å inside the outermost cations' planes to 3.7 Å outside", "atoms_x_y_z_A": "Ta 0.72 9.35 -2.85; Ta 3.38 7.84 -2.85; Ta 0.76 6.39 -2.83; Ta 3.29 10.85 -2.82; Ta 3.33 4.88 -2.82; Ta 0.77 3.33 -2.80; Ta 0.78 0.33 -2.79; Ta 3.41 1.87 -2.78; Ta 0.70 12.40 -2.76; Ta 3.38 13.89 -2.73; O 4.19 9.38 -1.58; O 4.29 6.32 -1.51; O 4.17 12.25 -1.49; O 1.52 10.84 -1.49; O 1.50 4.87 -1.49; O 4.23 3.51 -1.45; Zr 2.55 12.48 -0.05; Zr 2.52 2.31 -0.04; Hf 5.15 14.96 -0.02; Zr 2.60 7.40 -0.02; Hf 5.14 4.84 0.02; Hf 0.04 9.91 0.10; Hf 5.13 12.26 17.32; Zr 2.43 0.07 17.42; Hf 0.31 7.55 17.64; Zr 2.92 9.67 17.76; Zr 2.69 4.64 17.80; Hf 0.27 2.56 17.82; F 4.61 5.53 18.12; F 1.79 11.65 18.15; F 4.19 0.98 18.23; O 1.82 6.39 18.33; O 4.38 10.89 18.57; O 3.89 8.06 18.62; O 1.20 9.12 18.63; O 0.12 13.31 19.13; O 2.56 13.96 19.17; Ta 1.62 12.28 20.31; Ta 1.69 3.25 20.32; Ta 4.33 4.69 20.33; Ta 1.64 0.37 20.35; Ta 1.67 6.18 20.36; Ta 4.20 1.76 20.42; Ta 4.09 10.80 20.56; Ta 1.54 9.29 20.58; Ta 4.09 7.73 20.58; Ta 4.05 13.83 20.61"}}, "polarised_downwards": {"outcome": "It stays polar, with 107% of the bulk's polarisation across its middle.", "between_the_outermost_cation_planes_A": 17.64, "barriers_at_the_bottom_and_top_eV": {"HSE06's edges on r²SCAN+rVV10's line-up": {"for_electrons": [2.22, 1.78], "for_holes": [3.56, 4.0]}, "r²SCAN+rVV10": {"for_electrons": [1.79, 1.36], "for_holes": [2.83, 3.27]}, "PBEsol": {"for_electrons": [1.54, 1.12], "for_holes": [2.52, 2.93]}, "LDA": {"for_electrons": [1.5, 1.09], "for_holes": [2.5, 2.91]}, "RPBE": {"for_electrons": [1.61, 1.18], "for_holes": [2.55, 2.99]}, "TASK": {"for_electrons": [2.14, 1.65], "for_holes": [3.21, 3.71]}, "PBEsol_on_a_finer_k-mesh": {"for_electrons": [1.54, 1.13], "for_holes": [2.51, 2.92]}}, "upward_field_in_the_film_MV_per_cm": {"r²SCAN+rVV10": -2.5, "PBEsol": -2.4, "LDA": -2.3, "RPBE": -2.4, "TASK": -2.8}, "r²SCAN+rVV10_in_the_middle": {"upward_polarisation_of_its_structure_at_no_field_uC_per_cm2": -58.4, "upward_displacement_field_uC_per_cm2": -59.5, "strain_across_the_film_percent": -0.3}, "r²SCAN+rVV10_cation_planes_from_the_bottom": {"height_A": [0.0, 2.51, 5.02, 7.54, 10.06, 12.59, 15.12, 17.64], "cations'_offset_above_their_layer's_anions_A": [null, -0.31, -0.31, -0.31, -0.31, -0.3, -0.28, null], "that_offset_in_the_bulk_A": [-0.29, -0.29, -0.29, -0.29, -0.29, -0.29, -0.29, -0.29], "states_at_the_Fermi_level_per_eV_and_cation": [0.17, 0.0075, 0.00064, 4.4e-05, 1.3e-05, 0.00011, 0.0014, 0.035], "cations'_mean_Bader_charge_e": [2.17, 2.66, 2.67, 2.67, 2.67, 2.67, 2.67, 2.53]}, "r²SCAN+rVV10_interfaces": {"bottom": {"outermost_cations_to_the_electrode's_first_plane_A": 2.56, "that_plane's_buckling_A": 0.4, "outermost_non-metals'_heights_beyond_those_cations_A": {"O": [0.28, 0.3, 0.54, 0.55, 0.91, 1.04]}, "contacts_from_the_film_to_the_electrode": [{"pair": "O–Ta", "per_nm2": 10.1, "shortest_and_mean_A": [2.0, 2.13]}, {"pair": "Zr–Ta", "per_nm2": 15.1, "shortest_and_mean_A": [2.91, 3.32]}, {"pair": "Hf–Ta", "per_nm2": 15.1, "shortest_and_mean_A": [2.92, 3.36]}], "Bader_charge_of_the_electrode's_nearer_half_e_per_nm2": 1.47, "outermost_non-metals'_mean_Bader_charges_e": {"O": -1.32}, "search": "PET-MAD relaxed 192 structures, and DFT tried 4. In J/m² over the chosen one they had 0.05, 0.47, 0.44, 0.00 in r²SCAN+rVV10, roughly, and -0.09, -0.09, -0.05, 0.00 on PET-MAD."}, "top": {"outermost_cations_to_the_electrode's_first_plane_A": 2.97, "that_plane's_buckling_A": 0.21, "outermost_non-metals'_heights_beyond_those_cations_A": {"F": [0.76, 0.99, 1.44], "O": [0.92, 1.46, 1.6, 1.64, 1.72, 1.72]}, "contacts_from_the_film_to_the_electrode": [{"pair": "O–Ta", "per_nm2": 20.2, "shortest_and_mean_A": [1.94, 2.21]}, {"pair": "F–Ta", "per_nm2": 5.0, "shortest_and_mean_A": [2.09, 2.16]}, {"pair": "Zr–Ta", "per_nm2": 12.6, "shortest_and_mean_A": [3.13, 3.55]}, {"pair": "Hf–Ta", "per_nm2": 12.6, "shortest_and_mean_A": [3.14, 3.61]}], "the_film_is_reconstructed_here": "Its atoms under the outermost cations lie up to 0.5 Å from the bulk's sites.", "Bader_charge_of_the_electrode's_nearer_half_e_per_nm2": 6.06, "outermost_non-metals'_mean_Bader_charges_e": {"F": -0.81, "O": -1.34}, "search": "PET-MAD relaxed 192 structures, and DFT tried 4. In J/m² over the chosen one they had 0.12, 0.06, 0.11, 0.00 in r²SCAN+rVV10, roughly, and -0.08, -0.02, -0.01, 0.00 on PET-MAD."}}, "r²SCAN+rVV10_structure": {"formula": "O96Hf24Zr24F3Ta40N30", "cell_A": [[5.245, 0.0, 0.0], [0.005, 15.105, 0.0], [1.849, 1.931, 31.266]], "only_these_atoms_are_printed": "those from 0.7 Å inside the outermost cations' planes to 3.7 Å outside", "atoms_x_y_z_A": "Ta 1.06 7.34 -2.71; Ta 3.52 5.80 -2.69; Ta 0.98 1.31 -2.67; Ta 3.66 14.81 -2.66; Ta 1.05 10.28 -2.62; Ta 3.52 8.81 -2.55; Ta 1.04 13.31 -2.51; Ta 3.64 11.87 -2.50; Ta 3.40 2.81 -2.35; Ta 0.77 4.25 -2.31; O 0.87 8.79 -1.04; O 3.57 13.63 -0.91; O 1.01 13.72 -0.55; O 3.54 8.53 -0.54; O 3.26 2.92 -0.30; O 0.69 4.18 -0.28; Zr 2.39 0.09 -0.07; Hf 5.07 7.25 -0.05; Zr 2.44 10.11 0.00; Zr 2.62 4.88 0.01; Hf 5.18 2.30 0.04; Hf 4.96 12.33 0.07; O 1.71 13.99 16.98; O 4.51 3.36 16.99; Zr 2.80 7.41 17.57; Hf 0.24 10.07 17.58; Hf 0.04 14.95 17.62; Zr 2.76 2.45 17.67; Hf 0.25 4.96 17.69; Zr 2.78 12.42 17.72; F 4.95 12.00 18.41; O 1.99 10.71 18.56; F 4.61 6.59 18.63; F 0.81 8.58 19.08; O 1.72 6.09 19.11; O 3.90 14.01 19.25; O 1.31 3.13 19.28; O 1.20 0.26 19.36; O 3.88 1.67 19.36; Ta 2.24 10.81 20.48; Ta 4.76 12.28 20.51; Ta 2.17 13.81 20.58; Ta 2.17 4.67 20.60; Ta 2.14 7.65 20.62; Ta 4.75 3.20 20.62; Ta 4.65 9.15 20.66; Ta 2.13 1.69 20.67; Ta 4.67 6.17 20.68; Ta 4.75 0.21 20.69"}}, "notes_on_the_results": {"doubts": ["With the film polarised upwards, the bottom electrode's plane 1, counted from the film, slid over the next by 1.7 Å, out of its crystal's stacking.", "With the film polarised downwards, the top electrode's plane 1, counted from the film, slid over the next by 1.7 Å, out of its crystal's stacking.", "In the capacitor that it's compared with, the bottom electrode's plane 1, counted from the film, slid over the next by 1.7 Å, out of its crystal's stacking."]}, "run_times": ["r²SCAN+rVV10 relaxation of the film's bulk crystal in VASP (12 atoms): 974 s on 32 vCPUs (AMD EPYC).", "r²SCAN+rVV10, PBEsol, LDA, RPBE, TASK band edges of the film's bulk crystal in VASP (12 atoms): 110 s on 32 vCPUs (AMD EPYC).", "HSE06 band edges of the film's bulk crystal in VASP (12 atoms): 2,856 s on 32 vCPUs (AMD EPYC).", "r²SCAN+rVV10 Berry phases and PBEsol optical permittivity of the film's bulk crystal in VASP (12 atoms): 1,084 s on 32 vCPUs (AMD EPYC).", "r²SCAN+rVV10 relaxation of an electrode's bulk crystal in VASP (8 atoms): 528 s on 16 vCPUs (AMD EPYC).", "r²SCAN+rVV10 relaxation and single points of a molecule in VASP (2 atoms): 257 s on 16 vCPUs (AMD EPYC).", "search for an interface's structure with the learned potential PET-MAD, 4 runs (142 to 145 atoms): 635 to 761 s each on 32 vCPUs (AMD EPYC, Intel Xeon).", "first relaxation of a capacitor with the learned potential PET-MAD, 17 runs (178 to 217 atoms): 24 to 51 s each on 8 vCPUs (AMD EPYC, Intel Xeon).", "r²SCAN+rVV10 relaxation of a capacitor in VASP, with steps from PET-MAD, 19 runs (178 to 217 atoms): 1,901 to 7,176 s each on 32 vCPUs (AMD EPYC, Intel Xeon).", "r²SCAN+rVV10 single point of a capacitor in VASP, with Bader charges by critic2, 3 runs (214 to 217 atoms): 1,119 to 2,135 s each on 32 vCPUs (Intel Xeon).", "PBEsol, LDA, RPBE single points of a capacitor in VASP, 3 runs (214 to 217 atoms): 1,522 to 2,116 s each on 32 vCPUs (AMD EPYC, Intel Xeon).", "PBEsol single point of a capacitor in VASP, 3 runs (214 to 217 atoms): 1,837 to 2,198 s each on 32 vCPUs (AMD EPYC, Intel Xeon).", "r²SCAN+rVV10 single point of a capacitor with spin in VASP, 3 runs (214 to 217 atoms): 3,561 to 5,367 s each on 32 vCPUs (AMD EPYC).", "TASK single point of a capacitor in VASP, 3 runs (214 to 217 atoms): 1,238 to 1,673 s each on 32 vCPUs (AMD EPYC, Intel Xeon).", "r²SCAN+rVV10 band edges and Berry phase of a crystal that repeats the film's middle in VASP, 3 runs (12 atoms): 81 to 333 s each on 32 vCPUs (AMD EPYC, Intel Xeon)."]}